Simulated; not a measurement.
{"formula": "PbSnTe2", "space_group": "P4/mmm", "property": "point defect", "of": {"defect": "Pb vacancy"}, "method": {"name": "r²SCAN+rVV10 supercell at one k-point, searched from several starting structures in PBEsol, corrected for its size, and set against HSE06's band edges", "program": "VASP 6.6.1, with our DFT code for the band edges and the permittivity, and pydefect 0.10.1 for the correction", "known_error": "This sort of defect wasn't checked systematically, but donors' levels deeper than 0.1 eV were 0.4 eV from measured ones on average, and anion vacancies' 0.6 eV; formation energies were 0.5 eV off for Schottky and Frenkel pairs, nearly all in halides, and a like calculation of neutral oxygen vacancies was 0.8 eV off."}, "notes": ["At a charge of 0 or above, the vacancy's holes can bond the anions around it in many ways. So further starting structures brought those anions together, or moved one towards the empty site. The most promising new structures, if any, were also relaxed in r²SCAN+rVV10, and count where it finds them clearly lower. A still lower one isn't ruled out.", "The remaining notes are on the crystal's structure and ground state.", "Without spin–orbit coupling, the gap in r²SCAN+rVV10 of a compound of Pb, Bi or Po can be far wider than the real one, as it is in PbTe and Bi₂Te₃.", "With spin–orbit coupling a gap in r²SCAN+rVV10 is usually too narrow, so it needn't be nearer the real one than the gap without."], "caution": "Some of these results are doubtful; see the notes after them.", "structure": {"cell": {"a": 4.537, "c": 6.414}, "sites": [["Pb", "1a", 0, 0, 0], ["Sn", "1d", 0.5, 0.5, 0.5], ["Te", "1b", 0, 0, 0.5], ["Te", "1c", 0.5, 0.5, 0]], "relaxed_in": "r²SCAN+rVV10", "starting_structure": "an ordered model of a disordered alloy, made by putting other elements into a structure from the Materials Project or the Crystallography Open Database and relaxing it with the learned potential PET-OMat"}, "values": {"host_band_gap_eV": 0.28, "stable_charges": [0, -1, -2], "transition_levels": [{"charges": "0/-1", "above_valence_band_eV": 0.0, "below_conduction_band_eV": 0.28, "kind": "shallow acceptor"}, {"charges": "-1/-2", "above_valence_band_eV": 0.0, "below_conduction_band_eV": 0.28, "kind": "shallow acceptor"}], "formation_energy_with_fermi_level_at_valence_band_top_eV": {"0": -0.52, "-1": -0.52, "-2": -0.52}, "formation_energy_with_fermi_level_in_mid_gap_eV": -0.8, "growth_for_these_energies": {"favours_the_defect": "most", "chemical_potentials_from_elements_at_0_K_eV": {"Pb": -0.91}, "in_equilibrium_with": ["the phases into which the crystal would decompose, in its place", "solid PbTe from the Materials Project", "solid SnTe from the Materials Project", "solid Sn₄Te₅ (structure by analogy)"]}, "opposite_growth": {"chemical_potentials_from_elements_at_0_K_eV": {"Pb": -0.41}, "in_equilibrium_with": ["the phases into which the crystal would decompose, in its place", "elemental Sn", "solid PbTe from the Materials Project", "solid SnTe from the Materials Project"], "adds_to_formation_energy_eV": 0.5}}, "ground_state": {"method": "r²SCAN+rVV10", "program": "our DFT code", "energy_above_hull_meV_per_atom": 8, "magnetic_order": "none"}, "notes_on_the_results": {"notes": ["Its formation energy is below zero at every Fermi level, so either the crystal takes up this defect in bulk, or a competing phase that would limit it isn't listed.", "Charges from +4 to −2 were calculated, in a supercell of 48 atoms whose images lie 12.0 Å apart. There, at one mean-value k-point, away from Γ, VASP relaxed 29 defect structures with PBEsol, and then, with r²SCAN+rVV10, the best at each charge that the defect held. A relaxation stops, often at its first step in the second functional, once it is predicted to gain under 4 meV more in the first or 8 meV in the second, and that gain is counted. One that runs out of steps may have up to 50 meV left. The size correction (after Kumagai and Oba) uses a static permittivity taken as over 200. In our DFT code's perturbation theory with r²SCAN a polar vibration is imaginary, at 43i cm⁻¹, perhaps only for want of k-points, and that vibration is taken as real and very soft. That functional gives this crystal a direct gap of only 0.16 eV, so the permittivity is a rough one, from a coarse k-mesh that avoids the points of high symmetry.", "Aligned by the mean electrostatic potential, HSE06's valence-band top lies 0.13 eV below r²SCAN+rVV10's, and its conduction-band bottom 0.02 eV above r²SCAN+rVV10's, whose gap is 0.13 eV with the supercell's settings. Spin–orbit coupling is left out, and may narrow that gap by up to about 1 eV. Unless it is said below, a deep level stays put while those edges move, so its depth changes by that edge's shift.", "The level (0/−1) is shallow: no deeper state of its hole was found by a search that began in PBEsol, and a hydrogen-like model with a calculated band mass of 0.069 free-electron masses binds it by under 0.01 eV. The level (−1/−2) is shallow: no deeper state of its hole was found by a search that began in PBEsol, and a hydrogen-like model with a calculated band mass of 0.069 free-electron masses binds it by under 0.01 eV.", "At a charge of −2, its 6 nearest Te (at first 3.21 Å away) move about 0.1 Å inwards.", "These energies put the crystal 8 meV per atom above its competing phases of other formulas, which is within the functional's error, so it is taken as level with them, which narrows the chemical potentials' range or fixes them.", "With the Fermi level at the valence-band top, the formation energy is 3.62 eV at a charge of +4, 2.97 eV at +3 and 2.31 eV at +2. By these runs those charges are never stable, and in a larger cell the defect may not keep them.", "With so narrow a gap in r²SCAN the bands are far from parabolic, so the band mass is rough, and so is a shallow level's depth.", "Another form of this crystal is 3 meV per atom lower, so this one may be unstable to a distortion that this supercell can't hold."]}, "run_times": {"this_property": ["Our DFT code, r²SCAN single point, 2 runs (4 atoms): 3 s (256 k-points) and 4 s (64 k-points) on 4 vCPUs.", "Our DFT code, r²SCAN single point with band energies, 4 runs (4 atoms, 245 k-points): from 4 s (bands at 4 k-points) to 7 s (bands at 100 k-points) on 4 vCPUs, summing to 22 s.", "Our DFT code, HSE06 single point with band energies, 4 runs (4 atoms, 108 k-points): from 21 s (bands at 1 k-point) to 33 s (bands at 4 k-points) on 16 vCPUs (AMD EPYC), summing to 1.8 min.", "Our DFT code, r²SCAN DFPT permittivity and Born charges with their ground state (4 atoms, 64 k-points): 60 s on 4 vCPUs (AMD EPYC 9R45).", "Our DFT code, r²SCAN DFPT Γ-point phonons with their ground state (4 atoms, 64 k-points): 3.6 min on 4 vCPUs (Intel Xeon 6975P-C).", "pydefect, finite-size charge corrections, 26 runs: 2 to 4 s each on 4 vCPUs, summing to 61 s.", "Its runs, timed or not, include those on the perfect crystal, and any on an element, but not those behind its hull of competing phases."]}}